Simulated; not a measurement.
{"formula": "La3Ag3Sb4", "space_group": "I-43d", "property": "Mössbauer parameters", "of": {"nucleus": "121Sb"}, "method": {"name": "r²SCAN+rVV10", "program": "dft", "known_error": "In our tests its isomer shifts missed 16 measured ones by 0.5 mm/s on average, and its quadrupole couplings missed 83 measured ones of various elements, three of them Sb's, by 10% in the median."}, "notes": ["The parameters are for atoms at rest. Velocities are for the γ ray of 37.13 keV. The coupling is eQVzz, for the ground level's tabulated quadrupole moment Q of −543 mb (Stone, IAEA, INDC(NDS)-0833, 2021).", "The isomer shift is against InSb, from the density at the nucleus by a straight line that is fitted to the measured shifts of 16 sites. In our tests that line put InSb itself at +0.47 mm/s, and not at zero. How well it ranks similar crystals hasn't been tested.", "Spin–orbit coupling is left out, which can move the gradients at and beside Sb. In our tests it moved some heavy elements' by next to nothing, and Bi's in Bi₂Se₃ by over half.", "The remaining notes are on the crystal's structure and ground state.", "Without spin–orbit coupling, a narrow gap in r²SCAN+rVV10 of a compound of Sb, Te, Hg or Tl can be too wide as well as too narrow.", "With spin–orbit coupling a gap in r²SCAN+rVV10 is usually too narrow, so it needn't be nearer the real one than the gap without."], "caution": "The crystal's structure or ground state is in some doubt; see the notes after the results.", "structure": {"cell": {"a": 10.175}, "sites": [["La", "12a", 0.375, 0, 0.25], ["Ag", "12b", 0.875, 0, 0.25], ["Sb", "16c", 0.0824, 0.0824, 0.0824]], "relaxed_in": "r²SCAN+rVV10", "starting_structure": "a calculated one from the Alexandria database"}, "values": {"sites": {"Sb": {"isomer_shift_mm_per_s": 0.69, "quadrupole_coupling_mm_per_s": 7.69, "Vzz_1e21_V_per_m2": -17.5, "asymmetry": 0, "Vzz_axis": "along ⟨111⟩"}}}, "ground_state": {"method": "r²SCAN+rVV10", "program": "dft", "energy_above_hull_meV_per_atom": 44, "magnetic_order": "none"}, "notes_on_the_results": {"notes": ["By Löwdin's projections, Sb's valence shell holds 1.63 s and 3.85 p electrons, of which the p orbital along the axis of Vzz holds 1.37 electrons, and the two across it 1.24 each on average. These counts move charge from anions to cations, so they compare only between sites with like neighbours, and to about 0.03 electron. In our tests an imbalance of under 0.2 electron followed the gradient poorly. In a few test crystals an s electron was worth about −19 mm/s of shift, and a p electron +1.", "The remaining notes are on the crystal's structure and ground state.", "The ground state's band edges weren't searched for again with spin–orbit coupling, so its gap with that may be too wide."]}, "run_times": {"this_property": ["r²SCAN+rVV10 single point with electric field gradients (20 atoms, 5×5×5 k-mesh): 36 s on 4 vCPUs (AMD EPYC).", "r²SCAN+rVV10 single point (20 atoms, 5×5×5 k-mesh): 59 s on 4 vCPUs (AMD EPYC).", "Together these used 6.3 vCPU-minutes."]}}